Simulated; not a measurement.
{"formula": "LaMnO3", "space_group": "P4/mbm", "property": "magnetic ground state among collinear orders", "method": {"name": "r²SCAN+U (U = 1.7 eV on Mn)", "program": "dft", "known_error": "On oxides and halides with a U in our tests, it told rightly whether a magnet has a net moment or is an antiferromagnet in 158 of 184, missed measured ordered moments by 0.3 μB on average, and gave an order to 10 of 11 that really have none. Its competing phases and elements may have used any of our builds. Put on one zero, their energies agreed within 0.13 meV per atom in nine of ten, but about one magnetic run in fifty ended in another state."}, "notes": ["The moments are spins alone, and a site's is that within a sphere whose radius is about 0.4 of its atom's shortest bond.", "The polarisation is averaged over about 0.1 eV."], "caution": "Some of these results are doubtful; see the notes after them.", "structure": {"cell": {"a": 5.502, "c": 3.971}, "sites": [["La", "2c", 0, 0.5, 0.5], ["Mn", "2a", 0, 0, 0], ["O", "2b", 0, 0, 0.5], ["O", "4g", 0.2009, 0.7009, 0]], "relaxed_in": "r²SCAN+U (U = 1.7 eV on Mn)", "starting_structure": "a calculated one from the Alexandria database"}, "values": {"magnetic_order": "ferromagnetic", "kind_of_order_is_decided_in_this_method": false, "net_moment_μB_per_formula_unit": 4.0, "magnetisation_T": 0.78, "site_moments_μB": {"Mn": 3.48}, "spin_polarisation_at_fermi_level_percent": 100, "whole_band_gap_of_the_insulating_spin_eV": 4.01, "list_of_orders": [{"order": "parallel spins", "energy_meV_per_magnetic_atom": 0}, {"order": "spins opposed in 1/4 of the Mn–Mn pairs at 3.89 Å, none at 3.97 Å and half at 5.50 Å", "energy_meV_per_magnetic_atom": 43}, {"order": "spins opposed in half of the Mn–Mn pairs at 3.89 Å, none at 3.97 Å and half at 5.50 Å", "energy_meV_per_magnetic_atom": 87}, {"order": "spins opposed in half of the Mn–Mn pairs at 3.89 Å, none at 3.97 Å and all at 5.50 Å", "energy_meV_per_magnetic_atom": 115}, {"order": "spins opposed in all of the Mn–Mn pairs at 3.89 Å, all at 3.97 Å and none at 5.50 Å", "energy_meV_per_magnetic_atom": 548}]}, "measured": ["Measured on LaMnO3 (orthorhombic perovskite, Pnma): ordered moment 3.87 μB (powder, for Mn, earlier experiment).", "Measured on LaMnO3 (Pnma): ordered moment 3.7 μB (for Mn).", "Measured on LaMnO3 (orthorhombic, Pnma): ordered moment 3.7 μB (for Mn, 4.2 K)."], "ground_state": {"method": "r²SCAN+U", "program": "dft", "energy_above_hull_meV_per_atom": 26}, "notes_on_the_results": {"notes": ["By their coarse meshes of k-points, the list's energies can be several meV off.", "The crystal lies 26 meV per atom above another structure of this formula, a measured one (COD 1006141) in space group Pnma.", "The pairs that O bridges at over 140° are Mn–O–Mn at 3.89 Å (158°) and 3.97 Å (180°).", "This is the lowest state found from nine collinear starts. The list's distances and energies, per Mn, are from rougher runs with fewer k-points, on the structure relaxed from parallel spins. With the two compared states relaxed and with the full k-points, the best other state lies 39 meV per Mn higher. The best other state turns over less often than the simplest orders do, as with two layers up and two down, or unevenly, as with one spin in four. Against parallel spins, the lowest of the simplest lies at +117 meV per Mn with the full k-points. The list leaves out further states, from +148 up.", "The Mn ions lie on a symmetry axis and, by a rough count from the net moment, may have their d level partly filled, and no run started from a Jahn–Teller distortion that alternates from ion to ion. So r²SCAN+U could have missed a gap that needs such a distortion, or an order of the orbitals or charges.", "The electrons with a U may settle in several states, and this is the lowest that a search found in this cell.", "It is a half-metal, with its gap in the minority spin.", "The crystal comes out as a metal with its U, which suits insulators: a U favours moments, and an order of charges or orbitals that would open a gap can be missed."]}}